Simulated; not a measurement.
{"formula": "Sc4RhIr", "space_group": "C2/c", "property": "relaxed structure and formation energy", "method": {"name": "r²SCAN", "program": "dft", "known_error": "On alloys and other crystals with few anions or none in our tests, it missed measured formation enthalpies by 0.05 eV per atom and volumes by 1.5% on average. Its competing phases and elements may have used any of our builds. Put on one zero, their energies agreed within 0.13 meV per atom in nine of ten, but about one magnetic run in fifty ended in another state."}, "notes": ["A learned potential took the relaxation's first steps, and DFT finished it. No distortion of lower symmetry was looked for, except any that an order of spins or orbitals brings, so the crystal may be unstable against one.", "The values with spin–orbit coupling rest on a further run, with no atom moved and the spins started along c. All the others leave it out.", "The hull is built from a list of measured and predicted phases of these elements, in the same method. Most of those were relaxed by a learned potential and then loosely by DFT, which in a few left the potential's cell as it was.", "In our tests the cohesive energies of 22 transition metals missed by 0.4 eV per atom on average, and a compound carries its elements' errors in proportion.", "The states at the Fermi level are averaged over about 0.1 eV.", "A label such as Sc1 counts that element's sites, in the structure's order.", "The formation energy is relative to hcp Sc (ferromagnetic in r²SCAN, unlike the real metal; the moments lower that metal by about 40 meV per Sc atom), fcc Rh and fcc Ir.", "Our list of phases has no other structure of this formula, so none was compared."], "caution": "Some of these results are doubtful; see the notes after them.", "structure": {"cell": {"a": 8.385, "b": 12.187, "c": 5.823, "beta": 124.13}, "sites": [["Sc", "8f", 0.1331, 0.1811, 0.101], ["Sc", "8f", 0.1924, 0.4387, 0.2702], ["Rh", "4e", 0, 0.9999, 0.25], ["Ir", "4e", 0, 0.6368, 0.25]], "relaxed_in": "r²SCAN", "before_relaxation": {"source": "a calculated one from the Alexandria database", "space_group": "C2/c", "cell": {"a": 8.397, "b": 12.182, "c": 5.829, "beta": 123.69}, "sites": [["Sc", "8f", 0.1329, 0.1813, 0.1022], ["Sc", "8f", 0.1917, 0.4379, 0.2703], ["Rh", "4e", 0, 0.9996, 0.25], ["Ir", "4e", 0, 0.6369, 0.25]]}}, "values": {"formation_energy_eV_per_atom": -0.749, "energy_above_hull_meV_per_atom": 78, "cohesive_energy_eV_per_atom": 5.53, "band_gap_eV": 0.0, "states_at_fermi_level_per_eV_per_atom": 0.87, "unenhanced_sommerfeld_coefficient_mJ_per_K2_per_mol_of_atoms": 2.04, "density_g_per_cm3": 6.4, "volume_Å3_per_atom": 20.52, "magnetic_order": "ferromagnetic", "kind_of_order_is_decided_in_this_method": false, "net_moment_μB_per_formula_unit": 0.65, "formation_energy_with_spin_orbit_eV_per_atom": -0.747, "band_gap_with_spin_orbit_eV": 0.0, "states_at_fermi_level_with_spin_orbit_per_eV_per_atom": 0.91, "dimensions_of_bonding": 3, "is_polar": false, "nearest_neighbours_Å": {"Sc–Rh": 2.63, "Sc–Ir": 2.67}, "neighbours": {"Sc1": "2 Ir at 2.74 and 2.79 Å, 2 Rh at 2.78 and 2.82 Å and 8 Sc at 3.19 to 3.53 Å", "Sc2": "2 Rh at 2.63 and 2.75 Å, 2 Ir at 2.67 and 2.87 Å and 9 Sc at 3.10 to 3.53 Å", "Rh": "8 Sc at 2.63 to 2.82 Å and 2 Rh at 2.91 Å", "Ir": "8 Sc at 2.67 to 2.87 Å"}, "shortest_distances_of_other_pairs_Å": {"Rh–Ir": 3.89}, "lowest_mixture_of_other_formulas": [{"formula": "Sc11Ir4", "space_group": "Fm-3m", "share_of_atoms": 0.625, "formation_energy_eV_per_atom": -0.746, "structure_is_from": "the Materials Project"}, {"formula": "ScRh", "space_group": "Pm-3m", "share_of_atoms": 0.286, "formation_energy_eV_per_atom": -1.075, "structure_is_from": "the Materials Project"}, {"formula": "Sc11Rh4", "space_group": "Fm-3m", "share_of_atoms": 0.089, "formation_energy_eV_per_atom": -0.601, "structure_is_by_analogy": true}], "energy_above_that_mixture_meV_per_atom": 78}, "notes_on_the_results": {"notes": ["The magnetic order is undecided, since the lowest states are too close to rank with confidence. DFT often gives a metal weak moments that the real one lacks, so this one's may not be real."]}, "run_times": {"relaxation_and_ground_state": ["The learned potential PET-MAD, first guess at the structure, which DFT may not use (12 atoms): 11 s on 4 vCPUs (Intel Xeon).", "r²SCAN single point, 2 runs (12 atoms): 12 s (120 k-points, light settings) and 24 s (36 k-points, spin-polarised) on 4 vCPUs (AMD EPYC).", "r²SCAN single point, 11 runs (12 atoms): from 9 s (120 k-points, spin-polarised, light settings) to 2.0 min (360 k-points, spin-polarised) on 16 vCPUs, summing to 6.0 min.", "r²SCAN relaxation, 2 runs (12 atoms): 28 s (360 k-points, 5 steps) and 61 s (175 k-points, spin-polarised, 6 steps) on 16 vCPUs (AMD EPYC).", "r²SCAN single point with band energies (12 atoms, 360 k-points, bands at 286 k-points, spin-polarised): 61 s on 16 vCPUs (AMD EPYC).", "r²SCAN single point with density of states (12 atoms, 80 k-points, 640-point k-mesh for the density of states, spin-polarised): 32 s on 16 vCPUs (Intel Xeon).", "r²SCAN+SOC single point with density of states (12 atoms, 80 k-points, 640-point k-mesh for the density of states): 3.4 min on 16 vCPUs (Intel Xeon).", "Together these used 3.4 vCPU-hours."]}}